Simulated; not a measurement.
{"step": "Co(tmeda)Cl2* + AlI3* → Co(tmeda)Cl* + AlClI3*", "abbreviations": {"tmeda": "tetramethylethylenediamine, C6H16N2"}, "face": "CoAl(110)", "about": "Part of a network of reactions for the thermal atomic layer deposition of CoAl on itself. The slab was cut from the crystal at rev-vdW-DF2's lattice (a = 2.839 Å), and is 6.2 Å thick, with its lowest 50% of atoms held and Al and Co outermost. It's the face that NiAl and RhAl have lowest in rev-vdW-DF2, and its surface energy is 5% above that of CoAl's own lowest, (210), at the middle of the film's range of chemical potentials. In rev-vdW-DF2's tests of this slab with Cl, CO and an adatom, a finer k-mesh than the energies' moved an energy of adsorption by up to 0.02 eV (0.8%), a wider cell (where the site was the same) by 0.006 eV (0.3%), and more held layers by 0.04 eV (1.9%), where the percentages are of those energies' mean size. The clean slab has no moment in rev-vdW-DF2, but r²SCAN+rVV10 has a magnetic state that is 41 meV an atom lower, which isn't used.", "method": "Plane-wave PAW DFT in our DFT code. rev-vdW-DF2 made the structures and vibrations, from starts that learned potentials proposed, and r²SCAN+rVV10, optB88-vdW and RPBE are single points on those structures. optB88-vdW is close kin to rev-vdW-DF2, so their agreement shows little, and RPBE has no dispersion, so it binds large fragments too weakly. A star marks what is adsorbed. Each fragment is alone in its cell on a clean face, where a film that grows is crowded and rough. Energies are electronic, with no zero-point energy unless they say so. The slab is Al56Co56, with its lowest 56 atoms held, in a cell of 1.60 nm² by 25 Å, with a dipole correction. Its k-mesh is 2×2 shifted for structures and 2×2 shifted for energies, which are extrapolated from a Gaussian smearing of 0.2 eV. Each energy had a search for lower electronic states. rev-vdW-DF2's also tested for a magnet, and the other methods have spin only where it found one. Wavenumbers are with the slab held still, so by the reduced mass the stretch of a bond to one of its atoms is too low, by up to about half where that atom is much the lighter. Reactants and products are each at their lowest found, and apart, from runs that aren't among those timed here. For a metal complex that any cycle doses, a whole silane, H2, O2, O3 and N2O, that is only among the forms in which it lands from the gas. Atoms count as bonded within 1.22 times the sum of their covalent radii plus 0.1 Å, and hollows of different stacking aren't told apart.", "search": "The learned potential PET-MAD began 36 scans and 80 guesses with the bonds half made, and refined the lowest, which it also tried at 24 other places. Another learned potential climbed from 32 copies of the lowest tops. DFT tried 1 of the lowest paths, and a lower one may exist. Moves between sites and conformers are taken to be faster than the step. One calculator jumped between all these structures, which is the likely cause of any warning on its trajectory's energy.", "known_errors": ["Against 15 barriers of small molecules on Ru, Rh, Ir and NiAl, derived from measurements (three are those of functionals that match molecular beams, one of them RPBE), the mean absolute error was 0.41 eV (46% of the mean size) in rev-vdW-DF2, 0.50 (55%) in r²SCAN+rVV10, 0.35 (39%) in optB88-vdW and 0.16 (18%) in RPBE. On average rev-vdW-DF2 put the 7 from the gas 0.56 eV (77%) too low, the 5 splittings on the surface 0.29 eV (31%) too low and the 3 recombinations 0.28 eV (22%) too high. In rev-vdW-DF2, 29 differences between them of over 0.2 eV (0.87 on average) were 58% off, and 86% had the right sign. So rev-vdW-DF2 missed our pass mark (0.2 eV and 25%, with differences under 50% off and 85% right in sign). RPBE met it. Trends between faces are barely tested. No measured case had a halogen, a precursor or a large ligand, or was on Mo or a silicide.", "In all 26 whole reactions that were checked against tabulated enthalpies (of metal halides, carbonyls and RuO₄), all four methods put the way from the gaseous precursor to the film too far uphill, by a mean 1.6 to 1.9 eV a molecule (47% to 57% of the mean size). Their spread doesn't show this error, and how it's shared among the steps is unknown.", "A random 162 steps were searched again on PET-MAD alone, about three times as hard and from another seed. In rev-vdW-DF2 its top was over 0.1 eV lower (about 14% of a typical barrier) in 24, and that much higher in 11. Only 10 of the lower ones were converged saddles that lead to the products, and those were at most 0.5 eV lower.", "As a test of the program alone, VASP made r²SCAN+rVV10 single points on the same structures for 1099 steps of smaller fragments without spin. Its barriers differed from our DFT code's by a mean 0.004 eV (0.6% of their mean size), and by at most 0.03."], "outcome": "On the lowest proposed path DFT couldn't converge this step's saddle, so the barrier is only an estimate, which may be too high or too low. The top is no stationary point: DFT relaxed it with its reacting coordinates held where PET-MAD's path was highest, and with springs on any other bond within the adsorbate that was about to part. ", "reaction_energy_eV": {"rev-vdW-DF2": 0.08, "RPBE": 0.04, "signs": "too near zero to tell"}, "in_rev-vdW-DF2": {"apart": {"Co(tmeda)Cl2*": "Co to 1 Al and 1 Co; Cl to 2 Al and 1 Co; Cl to 1 Co", "AlI3*": "Al to 2 Al and 2 Co; I to 2 Al and 2 Co (×2)", "AlClI3*": "I to 1 Co (×2); I to 2 Al and 2 Co", "Co(tmeda)Cl*": "Co to 2 Al and 1 Co; Cl to 1 Co"}, "at_the_top": {"bonds_to_the_slab_Å": {"Co1–Al(s)": [2.47, 2.63], "Co1–Co(s)": [2.79], "Cl26–Co(s)": [2.31], "Cl26–Al(s)": [2.63, 2.83], "Cl27–Al(s)": [2.58], "Al28–Co(s)": [2.38, 2.4], "Al28–Al(s)": [2.72, 2.99], "I30–Co(s)": [2.54, 2.77], "I30–Al(s)": [2.9, 3.26], "I31–Co(s)": [2.57, 2.66], "I31–Al(s)": [2.97, 3.17]}, "own_bonds_Å": {"Co1–N6": 2.18, "C2–N6": 1.48, "N6–C7": 1.49, "N6–C11": 1.49, "C11–C14": 1.51, "Co1–N17": 2.31, "C14–N17": 1.49, "N17–C18": 1.48, "N17–C22": 1.48, "Co1–Cl26": 2.52, "Cl27–Al28": 2.61, "Al28–I29": 2.56, "Al28–I30": 3.1, "Al28–I31": 3.13}, "bader_charge_e": -0.98, "bader_charges_e": {"Co1": 0.21, "C2": 0.28, "N6": -0.95, "C7": 0.29, "C11": 0.3, "C14": 0.3, "N17": -0.94, "C18": 0.28, "C22": 0.31, "Cl26": -0.64, "Cl27": -0.77, "Al28": 1.58, "I29": -0.7, "I30": -0.39, "I31": -0.37}, "work_function_eV": {"clean": 5.01, "with_it": 3.85}, "d_band_centre_of_the_bonded_atoms_when_clean_eV": -0.72, "moment_of_the_cell_μB": 2.6, "wavenumbers_cm-1": "105i 27 31 42 45 47 51 57 63 68 80 84 88 94 96 108 113 121 123 134 147 171 175 191 197 199 205 216 237 255 312 319 323 326 361 384 403 434 448 463 482 589 767 785 916 940 980 997 1006 1033 1060 1080 1084 1112 1141 1164 1191 1218 1223 1260 1278 1338 1370 1386 1389 1412 1413 1418 1421 1423 1425 1433 1443 1444 1445 1452 1466 2869 2875 2880 2892 2893 2917 2952 2959 2964 2997 2998 2999 3007 3014 3051 3056"}}, "notes": ["Whatever has over nine atoms other than H is in a wider cell than the rest. Each energy is taken against its own cell's clean slab.", "Past the top further bonds part, to give Co(tmeda)Cl* + AlClI2* + I*, so the path doesn't end at the equation's products, and any backward rate follows only from detailed balance."], "doubts": ["Some of these results are doubtful; see the notes after them."], "notes_on_the_results": {"doubts": ["Co(tmeda)Cl2* has a moment, but r²SCAN+rVV10 would make the whole slab a magnet. So that method ran without spin, and its energy includes rev-vdW-DF2's change with spin, of -0.65 eV.", "Co(tmeda)Cl2* has a moment in RPBE that differs from rev-vdW-DF2's by over 2 μB, so that energy may include the slab's own magnetism.", "Co(tmeda)Cl* has a moment, but r²SCAN+rVV10 would make the whole slab a magnet. So that method ran without spin, and its energy includes rev-vdW-DF2's change with spin, of -0.22 eV.", "The top has a moment, but r²SCAN+rVV10 would make the whole slab a magnet. So that method ran without spin, and its energy includes rev-vdW-DF2's change with spin, of -0.45 eV."]}, "run_times": ["a search for a fragment's poses with the learned potential PET-MAD (139 atoms): 1,098 s on 16 vCPUs (AMD EPYC).", "a search for a step's saddles with the learned potential PET-MAD (143 atoms): 7,027 s on 16 vCPUs (Intel Xeon).", "rev-vdW-DF2 search for a saddle and its ends in our DFT code, with the learned potential PET-MAD choosing the steps (143 atoms): 15,842 s on 16 vCPUs (AMD EPYC).", "rev-vdW-DF2 relaxation of a slab in our DFT code (112 atoms): 90 s on 16 vCPUs (AMD EPYC).", "rev-vdW-DF2 single point on a slab in our DFT code, with a search for lower electronic states, 4 runs (112 to 143 atoms): 39 to 1,144 s each on 16 vCPUs (AMD EPYC, Intel Xeon).", "r²SCAN+rVV10 single point on a slab in our DFT code, with a search for lower electronic states, 2 runs (112 to 143 atoms): 229 to 755 s each on 16 vCPUs (AMD EPYC, Intel Xeon).", "optB88-vdW single point on a slab in our DFT code, with a search for lower electronic states, 2 runs (112 to 143 atoms): 59 to 2,229 s each on 16 vCPUs (AMD EPYC, Intel Xeon).", "RPBE single point on a slab in our DFT code, with a search for lower electronic states, 2 runs (112 to 143 atoms): 37 to 1,441 s each on 16 vCPUs (AMD EPYC, Intel Xeon).", "searches for saddles and their ends with a learned potential, and not DFT (143 atoms): 43 s on one shared H100.", "rev-vdW-DF2 force constants of an adsorbate by finite differences in our DFT code, 6 runs (143 atoms): 1,332 to 2,178 s each on 16 vCPUs (AMD EPYC, Intel Xeon)."]}